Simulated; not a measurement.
{"formula": "ZnIn2F4", "space_group": "P2_1/m", "property": "effective masses", "method": {"name": "r²SCAN+rVV10 without spin–orbit coupling or phonons, as the bare bands' conductivity masses, averaged over each edge's carriers at 300 K", "program": "The DFT code and BoltzTraP2 26.3.1", "known_error": "In our tests against HSE06 with spin–orbit coupling, r²SCAN's mean masses were 8% off for the electrons of 12 semiconductors and 13% off for the holes of nine, which were mostly too light."}, "notes": ["A carrier's mass is the harmonic mean over directions.", "The distance to the next band is the least at one k-point, among the states within 0.1 eV of the edge.", "Coordinates of k are in the reciprocal axes of the conventional cell."], "caution": "The crystal's structure or ground state is in some doubt; see the notes after the results.", "structure": {"cell": {"a": 4.983, "b": 5.566, "c": 8.356, "beta": 96.6}, "sites": [["Zn", "2e", 0.0731, 0.25, 0.1862], ["In", "2e", 0.3888, 0.25, 0.8413], ["In", "2e", 0.6832, 0.25, 0.4948], ["F", "2e", 0.4591, 0.25, 0.22], ["F", "2e", 0.969, 0.25, 0.9643], ["F", "4f", 0.0543, 0.5117, 0.6674]], "relaxed_in": "r²SCAN+rVV10", "starting_structure": "a calculated one from the Alexandria database"}, "values": {"electron_mass_mₑ": 0.58, "electron_masses_by_direction_mₑ": {"along b": 0.44, "at 2° from c": 0.5, "at 2° from the normal to the bc plane": 1.1}, "electron_density_of_states_mass_mₑ": 1.2, "effective_density_of_conduction_states_at_300_K_per_cm3": 3.3e+19, "conduction_bottom_at": "near k = (0, 0.35, 0)", "distance_to_the_next_conduction_band_eV": 0.3, "hole_mass_mₑ": 0.3, "hole_masses_by_direction_mₑ": {"along b": 0.15, "at 12° from c": 0.45, "at 12° from the normal to the bc plane": 0.85}, "hole_density_of_states_mass_mₑ": 0.37, "effective_density_of_valence_states_at_300_K_per_cm3": 5.8e+18, "valence_top_at": "Γ", "distance_to_the_next_valence_band_eV": 1.97}, "ground_state": {"method": "r²SCAN+rVV10", "program": "dft", "energy_above_hull_meV_per_atom": 119, "magnetic_order": "none"}, "notes_on_the_results": {"notes": ["The remaining notes are on the crystal's structure and ground state.", "The crystal's strongest bonds, judged by their lengths, formed layers before its relaxation, and now form a three-dimensional network.", "At its size, the gap in r²SCAN+rVV10 is typically 20 to 40% too narrow, by our tests, and can be under half the real one."]}, "run_times": {"this_property": ["r²SCAN+rVV10 single point with band energies, 6 runs (14 atoms, 40 k-points): from 7 s (bands at 73 k-points) to 27 s (bands at 320 k-points) on 16 vCPUs (AMD EPYC), summing to 87 s.", "BoltzTraP2, band interpolation and Boltzmann transport (14 atoms, 3 bands, 639 irreducible k-points): 29 s on 4 vCPUs (AMD EPYC).", "Together these used 25 vCPU-minutes."]}}